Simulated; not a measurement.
{"material": "amorphous As₁₁Sb₁₀Se₇₉", "family": "infrared chalcogenide glasses", "design": {"base": "Se", "second": "Sb", "second_percent": 10, "third": "As", "third_percent": 11, "fourth": null, "fourth_percent": 0}, "nominal_atomic_percent": {"As": 11.0, "Sb": 10.0, "Se": 79.0}, "method": "One cell of this glass. A learned potential (a NEP) made a melt of about 100 atoms at 1400 K. The DFT code then cooled it on r²SCAN+rVV10's own forces, from 1200 to 300 K at 14 K/ps under 0.3 GPa, at Γ, with large-core PAW datasets, a cutoff of 300 eV, a smearing of 0.15 eV, steps of 10 fs and a loose convergence of the electrons. It then relaxed the atoms and the volume at 0 K, with its usual datasets. One cell's values scatter about the glass's. The load was chosen to bring six trial glasses near their measured densities when a learned potential cooled them. So fast a quench leaves more disorder than a real glass has, and the composition may really crystallise or unmix. The DFT code calculated the cells in r²SCAN+rVV10 at Γ, without spin. A cell counts as relaxed if no force is over 0.15 eV/Å. A learned potential proposes how the ions follow a strain or a field, and directions in which it slides are pinned. That can leave one cell's modulus a fifth too high. The moduli are Voigt's averages, an upper bound. Neighbours are counted within 0.4 Å of the sum of their covalent radii but not across four-membered rings, and their means are over the atoms. The mean bond length averages each kind of bond's median. The formation energy is from the elements' crystals, in the same build and at the same cutoff but on their own k-meshes, with no correction. The electrons' responses are plain r²SCAN's. ε∞ and the Born charges are by perturbation theory, on a shifted 2×2×2 mesh. The spectrum is the DFT code's, of independent electrons on a 2×2×2 mesh, with the empty bands raised by HSE06's shift. Tauc's line is fitted where α is 100,000 to 400,000 per cm. The index is at 1550 nm, from that spectrum alone. The index leaves out the defects' absorption, below the Tauc gap or under 0.25 eV in r²SCAN. From that cut up to the foot of the range of Tauc's fit, or to 0.2 eV above the cut if that is higher, ε₂ is capped by a curve of Tauc's form, (1 − cut/E)², which is scaled to meet the spectrum there, so that ε₂ falls to zero with no step. That shape is a choice. The cut, and the share of ε₂ that the cap keeps, are the whole glass's. A nearly gapless cell's index can be a fifth from the others'. In plain r²SCAN this cell's gap is 1.41 eV at Γ, but 1.29 eV on the spectrum's mesh, so a gap at Γ overstates its band gap.", "check_against_measurements": "None of these values has been checked against measurements.", "atoms_in_the_cell": {"As": 12, "Sb": 10, "Se": 80}, "density_g_per_cm3": 4.351, "youngs_modulus_gpa": null, "mean_coordination": 2.216, "mean_bond_length_angstrom": 2.442, "formation_energy_ev_per_atom": -0.025, "static_dielectric_constant": 8.983, "refractive_index": 2.634, "tauc_gap_ev": 1.798, "bulk_modulus_gpa": null, "shear_modulus_gpa": null, "electronic_dielectric_constant": 7.109, "hse06_gap_between_levels_at_gamma_ev": 1.951, "failures": [], "structure_relaxed_by_dft": {"cubic_cell_side_angstrom": 14.766, "positions_angstrom": {"As": [[2.768, 7.983, 10.978], [1.581, 2.36, 0.183], [1.293, 8.935, 8.177], [13.084, 2.142, 5.27], [12.208, 10.394, 14.13], [4.798, 11.157, 11.194], [6.418, 1.585, 6.166], [9.254, 8.926, 12.834], [12.643, 0.776, 9.288], [1.333, 7.455, 0.027], [5.018, 3.471, 0.245], [0.585, 10.257, 12.69]], "Sb": [[2.494, 14.065, 11.541], [12.932, 3.284, 13.079], [10.063, 5.772, 12.323], [10.079, 9.742, 9.209], [6.186, 5.17, 4.551], [4.787, 2.611, 10.183], [3.194, 9.421, 4.885], [8.598, 2.945, 14.134], [2.794, 0.957, 7.075], [9.47, 2.37, 4.363]], "Se": [[14.455, 14.009, 8.971], [8.303, 11.626, 8.973], [1.245, 14.758, 0.368], [12.057, 13.579, 5.957], [10.976, 14.666, 7.682], [12.587, 5.285, 9.554], [13.52, 8.727, 12.934], [11.623, 1.083, 3.651], [12.62, 4.564, 5.023], [13.709, 8.767, 8.799], [8.296, 11.988, 6.658], [3.473, 13.214, 2.669], [4.127, 13.274, 13.512], [7.181, 10.093, 5.833], [0.931, 13.47, 5.298], [0.239, 1.755, 3.872], [11.984, 2.466, 0.602], [12.423, 11.375, 6.924], [13.067, 6.745, 7.79], [6.074, 7.23, 0.719], [14.601, 5.48, 4.192], [5.386, 2.721, 4.321], [6.985, 13.591, 0.774], [7.829, 14.156, 11.926], [0.728, 11.205, 0.201], [10.384, 4.22, 0.766], [9.45, 6.044, 9.791], [5.886, 8.157, 13.323], [13.925, 6.561, 0.63], [14.087, 12.275, 12.206], [14.123, 2.348, 8.161], [9.16, 14.206, 1.417], [3.657, 11.326, 6.644], [1.033, 8.358, 5.882], [3.97, 10.921, 13.459], [8.189, 8.028, 9.725], [13.694, 0.007, 14.718], [10.386, 13.212, 14.406], [9.342, 5.27, 6.407], [13.541, 0.795, 12.491], [8.867, 8.472, 6.139], [8.036, 0.302, 9.786], [4.892, 14.518, 6.073], [10.42, 9.044, 0.207], [4.442, 0.078, 9.952], [10.132, 14.584, 12.563], [1.485, 12.227, 3.374], [10.365, 10.69, 11.664], [13.585, 10.438, 1.369], [4.834, 8.953, 10.203], [4.277, 8.202, 1.884], [2.839, 2.489, 12.843], [3.389, 2.448, 1.746], [6.965, 2.878, 1.454], [1.399, 5.739, 13.082], [14.623, 4.747, 1.974], [7.222, 10.1, 13.367], [4.851, 7.906, 6.185], [1.969, 2.654, 5.189], [12.937, 10.35, 4.888], [3.553, 6.038, 12.176], [3.937, 3.177, 7.774], [13.62, 11.99, 9.868], [14.456, 3.869, 9.938], [4.955, 1.63, 13.417], [2.586, 6.533, 1.876], [1.447, 11.948, 7.036], [6.478, 11.473, 1.654], [7.442, 2.547, 10.008], [7.079, 5.015, 6.984], [10.732, 3.314, 11.659], [5.335, 12.069, 3.619], [8.139, 0.26, 4.966], [10.17, 3.071, 6.781], [3.859, 5.93, 5.359], [2.678, 11.829, 10.25], [9.943, 8.26, 4.054], [2.127, 6.833, 8.974], [10.926, 10.34, 3.659], [7.676, 5.168, 13.146]]}}, "notes_on_the_results": {"why_null": "Values of youngs_modulus_gpa, bulk_modulus_gpa and shear_modulus_gpa that aren't known to be sound are left out."}, "run_times": ["melt and quench on a learned NEP in LAMMPS, and an anneal on PET-MAD-S 1.6, of which only 4 hot melts are used here, 6 runs (97 to 103 atoms): 738 to 818 s each on 4 vCPUs (Intel Xeon).", "r²SCAN+rVV10 dynamics in the DFT code, for one of a quench's four stages, 16 runs (97 to 103 atoms): 183 to 338 s each on one H100.", "r²SCAN+rVV10 relaxation, 4 runs (97 to 103 atoms): 164 to 441 s each on 8 vCPUs (AMD EPYC, Intel Xeon).", "r²SCAN optical spectrum and HSE06 levels in the DFT code, 4 runs (97 to 103 atoms): 192 to 258 s each on 16 vCPUs (AMD EPYC).", "r²SCAN+rVV10 elastic constants in the DFT code, with the ions' moves proposed by the learned potential PET-MAD-S 1.6, 4 runs (97 to 103 atoms): 162 to 627 s each on 16 vCPUs (AMD EPYC, Intel Xeon).", "r²SCAN response to a field in the DFT code, 4 runs (97 to 103 atoms): 21 to 25 s each on one H100.", "r²SCAN+rVV10 force constants in the DFT code, along moves proposed by the learned potential PET-MAD-S 1.6, 4 runs (97 to 103 atoms): 165 to 867 s each on 16 vCPUs (AMD EPYC, Intel Xeon)."]}